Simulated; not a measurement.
{"formula": "MoSe2", "space_group": "P6_3/mmc", "property": "an insulator's optical gap, which is its quasiparticle gap less the exciton's binding", "method": {"name": "G₀W₀ with the Wannier–Mott model, starting from the crystal as relaxed in r²SCAN+rVV10", "program": "dft", "as_run": ["Optical gap by G₀W₀, with the Wannier–Mott model in place of the Bethe–Salpeter equation, in the DFT code, from r²SCAN's states on its structure from r²SCAN+rVV10. Spin–orbit coupling, phonons and the ions' screening are left out."], "by_quantity": ["optical gap: G₀W₀ and the Wannier–Mott model, for the lowest exciton, which may be dark or indirect; estimated for the indirect exciton, with the direct one at 1.72 eV, and with the binding by the Wannier–Mott model"], "in_general": "The lowest singlet exciton's binding energy is taken off G₀W₀'s gap from r²SCAN, which copper can make 1 eV too low. Spin–orbit coupling, phonons and the ions' screening are left out. The result missed 45 measured optical gaps above 3 eV by 0.4 eV on average, against HSE06's 0.8. It was 0.3 eV too high in d⁰ and f⁰ oxides under 5 eV, probably partly because our basis is incomplete, and averaged 0.3 too low above 5 eV. The DFT code calculates the quasiparticle levels and solves the equation. Our own scripts extrapolate both in k-points and basis, subtract the binding from the gap, and use the Wannier–Mott formula for an exciton that is too wide.", "caveats": ["No parameter was fitted to measurement, but r²SCAN is G₀W₀'s usual start here because it came nearest to measured gaps in tests, which may have included this crystal."]}, "notes": ["Optical gap by G₀W₀, with the Wannier–Mott model in place of the Bethe–Salpeter equation, in the DFT code, from r²SCAN's states on its structure from r²SCAN+rVV10. Spin–orbit coupling, phonons and the ions' screening are left out."], "caution": "Some of these results are doubtful; see the notes after them.", "structure": {"cell": {"a": 3.305, "c": 13.092}, "sites": [["Mo", "2c", "1/3", "2/3", 0.25], ["Se", "4f", "1/3", "2/3", 0.6234]], "relaxed_in": "r²SCAN+rVV10", "starting_structure": "a calculated one from the Materials Project"}, "values": {"optical_gap_by_G₀W₀_and_the_Wannier–Mott_model_in_eV": "1.24 (estimated for the indirect exciton, with the direct one at 1.72 eV, and with the binding by the Wannier–Mott model)", "energy_of_the_lowest_direct_exciton_by_G₀W₀_and_the_Wannier–Mott_model_in_eV": 1.72, "excess_of_the_least_direct_gap_over_the_band_gap_by_G₀W₀_before_the_exciton_in_eV": 0.49, "binding_energy_of_the_exciton_that_the_optical_gap_counts_in_eV": "0.04 (by the Wannier–Mott model)", "band_gap_by_G₀W₀_before_the_exciton_in_eV": 1.28, "is_found_to_have_a_dark_or_weak_lowest_exciton_with_no_bright_line_within_0.4_eV_(counted_as_no_if_its_brightness_isn't_calculated)": false}, "notes_on_the_results": {"notes": ["Band gap by G₀W₀: 1.28 eV, indirect, from Γ to a point near k = (0.18, 0.18, 0). The least direct gap is 1.76 eV, at K. Here k is in the reciprocal axes of the conventional cell.", "The exciton is too wide for the equation's k-meshes, so its binding there isn't settled. The Wannier–Mott model stands in, with r²SCAN's masses and an electronic permittivity of 12.90 by perturbation theory. It gives a binding energy of 0.04 eV. The exciton's brightness isn't calculated.", "Optical gap: 1.24 eV, with a numerical error of about 0.07 eV. That is an estimate of the indirect exciton's energy. Only the direct exciton is calculated, which lies at 1.72 eV, and the indirect one is taken to be bound as strongly. Light makes an indirect exciton only with a phonon, so absorption begins weakly."], "on_the_method": {"caveats": ["The exciton is too wide for the equation's k-meshes, so its binding there isn't settled. The Wannier–Mott model stands in, with r²SCAN's masses and an electronic permittivity of 12.90 by perturbation theory. It gives a binding energy of 0.04 eV.", "Optical gap: 1.24 eV, with a numerical error of about 0.07 eV. That is an estimate of the indirect exciton's energy."], "uncertainty_of_the_calculation": {"optical gap": "0.07 eV"}}}, "run_times": {"this_calculation": ["G₀W₀@r²SCAN quasiparticle energies with their ground state, 5 runs (6 atoms): from 12 s (9 k-points, 349 bands, 105 eV screening cutoff) to 17 min (98 k-points, 327 bands, 100 eV screening cutoff) on 4 vCPUs, summing to 22 min.", "G₀W₀@r²SCAN quasiparticle energies with their ground state (6 atoms, 243 k-points, 327 bands, 100 eV screening cutoff): 18 min on 16 vCPUs (Intel Xeon).", "r²SCAN+rVV10 single point with band energies (6 atoms, 300 k-points, bands at 37 k-points): 9 s on 4 vCPUs (Intel Xeon).", "r²SCAN single point, 2 runs (6 atoms): 7 s (98 k-points) and 13 s (363 k-points) on 4 vCPUs (Intel Xeon).", "r²SCAN single point with band energies, 5 runs (6 atoms): from 4 s (98 k-points, bands at 70 k-points) to 24 s (363 k-points, bands at 53 k-points) on 4 vCPUs, summing to 73 s.", "r²SCAN DFPT permittivity and Born charges with their ground state (6 atoms, 432 k-points, 576-point k-mesh for the field's response in a reduced basis, 1,024-point k-mesh for the sum of the electric susceptibility): 74 s on 16 vCPUs (Intel Xeon).", "BSE@r²SCAN singlet and triplet excitons with their ground state and RPA screening, 4 runs (6 atoms, 3 valence and 3 conduction bands, 99 empty bands in the screening, 50 eV screening cutoff): from 14 s (72 k-points) to 2.8 min (432 k-points) on 16 vCPUs (AMD EPYC), summing to 4.3 min.", "Together these used 7.8 vCPU-hours."]}}